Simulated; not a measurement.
{"formula": "Na4P4O12·4H2O", "space_group": "P2_1/c", "property": "spin–orbit splittings at the band edges", "method": {"name": "r²SCAN with spin–orbit coupling", "program": "dft", "known_error": "In our tests on 11 semiconductors with no atom heavier than tellurium, r²SCAN's split-off energies were typically 5% under the measured ones (in Carrier and Wei, arXiv:cond-mat/0403409), while its gaps are usually too narrow, and its spin splittings have had only one test against measurement (Sakano et al., arXiv:1205.3005)."}, "notes": ["The bands, and so the gap, were made self-consistent with spin–orbit coupling, with no atom moved.", "The crystal has an inversion, which with time reversal keeps every level twofold, so no band's spins are split.", "The remaining notes are on the crystal's structure and ground state.", "A real form can lie above another if it is made at high pressure or temperature. DFT can also misrank two forms, as r²SCAN puts rutile above anatase, and hcp Co above bcc.", "The gap in r²SCAN is typically 20 to 30% too narrow, by our tests."], "caution": "The crystal's structure or ground state is in some doubt; see the notes after the results.", "values": {"r²SCAN_gap_without_the_coupling_eV": 6.01, "r²SCAN_gap_with_the_coupling_eV": 6.01, "valence_top_at": "Γ", "conduction_bottom_at": "Γ", "valence_spin_splitting_meV": 0, "valence_spin_splitting_coefficient_α_eV_Å": 0, "conduction_spin_splitting_meV": 0, "conduction_spin_splitting_coefficient_α_eV_Å": 0}, "structure": {"cell": {"a": 6.13, "b": 12.277, "c": 9.655, "beta": 92.01}, "sites": [["Na", "4e", 0.0644, 0.1254, 0.4257], ["Na", "4e", 0.2582, 0.0614, 0.029], ["H", "4e", 0.0091, 0.5798, 0.716], ["H", "4e", 0.0777, 0.703, 0.3581], ["H", "4e", 0.1332, 0.6524, 0.6118], ["H", "4e", 0.1665, 0.2246, 0.1602], ["P", "4e", 0.401, 0.0043, 0.6889], ["P", "4e", 0.4559, 0.6796, 0.9907], ["O", "4e", 0.0485, 0.1835, 0.2006], ["O", "4e", 0.0545, 0.5843, 0.6212], ["O", "4e", 0.1793, 0.0213, 0.6229], ["O", "4e", 0.2351, 0.7272, 0.0072], ["O", "4e", 0.3487, 0.2504, 0.5201], ["O", "4e", 0.4308, 0.5087, 0.3403], ["O", "4e", 0.4355, 0.5996, 0.8587], ["O", "4e", 0.4809, 0.0988, 0.3822]], "relaxed_in": "r²SCAN", "starting_structure": "a measured one from the Crystallography Open Database"}, "ground_state": {"method": "r²SCAN", "program": "dft", "energy_above_hull_meV_per_atom": 32, "magnetic_order": "none"}, "notes_on_the_results": {"notes": ["Without the coupling, neither edge is a threefold level that lies clear of the other bands, so no split-off energy is given.", "The remaining notes are on the crystal's structure and ground state.", "The crystal lies 32 meV per atom above another structure of this formula, a measured one (COD 8000213) in space group P2_1/c too but with its atoms arranged differently."]}, "run_times": {"this_property": ["r²SCAN+SOC single point with band energies (64 atoms, 12 k-points, with a search for the band edges over many further k-points): 73 s on 16 vCPUs (Intel Xeon)."]}}